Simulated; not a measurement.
{"formula": "CuMgP4O12", "space_group": "C2/c", "property": "refractive index and optical absorption", "method": {"name": "r²SCAN by independent particles, moved to HSE06's gap, without excitons, local fields, phonons or spin–orbit coupling", "program": "dft", "known_error": "We have no test on magnets, and in our tests on 54 other crystals with direct gaps over 1.2 eV, it missed the refractive index measured below the gap by 3% on average."}, "notes": ["The onsets share the error of HSE06's gap. In our tests on nine magnetic oxides of copper, HSE06's gap was always wider than the measured one, by 1.4 eV on average.", "Coordinates of k are in the reciprocal axes of the conventional cell.", "The remaining notes are on the crystal's structure and ground state.", "r²SCAN can choose the wrong magnetic order, or give one to a crystal that really has none."], "caution": "Some of these results are doubtful; see the notes after them.", "structure": {"cell": {"a": 11.575, "b": 8.355, "c": 9.914, "beta": 119.07}, "sites": [["Cu", "4c", 0.25, 0.25, 0], ["Mg", "4e", 0, 0.5464, 0.25], ["P", "8f", 0.0103, 0.238, 0.4787], ["P", "8f", 0.1959, 0.0107, 0.7078], ["O", "8f", 0.037, 0.3767, 0.4076], ["O", "8f", 0.054, 0.2648, 0.9216], ["O", "8f", 0.0734, 0.1086, 0.1515], ["O", "8f", 0.1461, 0.1457, 0.5774], ["O", "8f", 0.1935, 0.4264, 0.7993], ["O", "8f", 0.2193, 0.0772, 0.8572]], "relaxed_in": "r²SCAN", "starting_structure": "a calculated one from the Materials Project"}, "values": {"refractive_index_at_long_wavelengths": 1.58, "electronic_permittivity": 2.49, "refractive_index_at_589_nm": 1.59, "refractive_index_at_589_nm_by_polarisation": {"at 56° from a": 1.58, "along b": 1.58, "at 27° from c": 1.61}, "birefringence_at_long_wavelengths": 0.028, "birefringence_at_589_nm": 0.03, "abbe_number": 70, "onset_of_direct_absorption_at_1_per_μm_eV": 4.22, "onset_above_band_gap_eV": 0.02, "onset_of_direct_absorption_at_10_per_μm_eV": 4.3, "direct_absorption_at_589_nm_per_μm": 0, "efficiency_of_an_ideal_solar_cell_0.5_μm_thick_by_direct_absorption_percent": 0.0}, "ground_state": {"method": "r²SCAN", "program": "dft", "energy_above_hull_meV_per_atom": 4, "magnetic_order": "ferromagnetic", "kind_of_order_is_decided_in_this_method": false}, "notes_on_the_results": {"notes": ["Every transition is moved up by 2.97 eV, which makes the least direct gap 4.22 eV, as in HSE06. That is also its band gap, to within 0.02 eV.", "The transition across r²SCAN's least direct gap, at a point near k = (0.44, 0, 0), is forbidden or nearly so: its Kane energy 2|p|²/m is under 0.01 eV. No transition at that point up to 3.0 eV higher has a mean Kane energy of 1 eV. But absorption is strong just above that gap, so the transition across the least direct gap doesn't describe the edge.", "Some polarisation reaches 1 per μm at 4.22 eV, and each has done so by 5.32 eV. But they don't all reach it at once until 5.72 eV.", "Up to 11 eV, the mean ε₂, smoothed, has peaks of 0.45 at 4.3 eV, 0.38 at 6.1 eV, 0.33 at 7.4 eV and 0.28 at 8.8 eV.", "The shift exceeds the gap that it corrects, so the strength of the absorption near the edge is uncertain. Where that absorption is strong, the index is uncertain too, even at long wavelengths. In a magnet one shift for all transitions is crude, and those within an ion's own shell, which colour many such crystals, are missing.", "The remaining notes are on the crystal's structure and ground state.", "The magnetic order is undecided, since the lowest states are too close to rank with confidence.", "Without a U, the gap in r²SCAN of a compound with moments on an open d shell can be several times too narrow."]}, "run_times": {"this_property": ["HSE06 single point with band energies (36 atoms, 18 k-points, bands at 6 k-points, spin-polarised): 1.9 min on 16 vCPUs (AMD EPYC).", "r²SCAN single point with independent-particle optics, 2 runs (36 atoms, 128 k-points, spin-polarised): 2.4 min (1 k-point for the optics, 45 empty bands) and 32 min (96 empty bands) on 16 vCPUs (AMD EPYC).", "Together these used 9.7 vCPU-hours."]}}